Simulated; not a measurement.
{"formula": "KFeAs2O7", "space_group": "P-1", "property": "relaxed structure and formation energy", "method": {"name": "r²SCAN+U (U = 2.5 eV on Fe)", "program": "dft", "known_error": "On oxides and halides with a U in our tests, it missed measured formation enthalpies by 0.03 eV per atom and volumes by 1% on average. Its competing phases and elements may have used any of our builds. Put on one zero, their energies agreed within 0.13 meV per atom in nine of ten, but about one magnetic run in fifty ended in another state."}, "notes": ["A learned potential took the relaxation's first steps, and DFT finished it. No distortion of lower symmetry was looked for, except any that an order of spins or orbitals brings, so the crystal may be unstable against one.", "The hull is built from a list of measured and predicted phases of these elements, in the same method. Most of those were relaxed by a learned potential and then loosely by DFT, which in a few left the potential's cell as it was.", "The energies of the metals with a U, and of O₂, F₂ and Cl₂, each have a shift that is fitted to measured formation enthalpies.", "A label such as K1 counts that element's sites, in the structure's order.", "The formation energy is relative to bcc K, Fe's fitted energy, black As (not its usual form) and O₂'s fitted energy.", "Our list of phases has no other structure of this formula, so none was compared.", "In our tests on oxides, the gap in r²SCAN with a U missed measured ones by 0.5 eV on average, and was about as often too wide as too narrow.", "r²SCAN+U can choose the wrong magnetic order, or give one to a crystal that really has none."], "structure": {"cell": {"a": 7.668, "b": 8.411, "c": 10.145, "alpha": 89.38, "beta": 89.68, "gamma": 73.73}, "sites": [["K", "2i", 0.1581, 0.4612, 0.1753], ["K", "2i", 0.1816, 0.9406, 0.3252], ["Fe", "2i", 0.234, 0.7342, 0.9069], ["Fe", "2i", 0.2335, 0.2289, 0.5995], ["As", "2i", 0.125, 0.6654, 0.6038], ["As", "2i", 0.1549, 0.1468, 0.9231], ["As", "2i", 0.4381, 0.3234, 0.8551], ["As", "2i", 0.4504, 0.7958, 0.6331], ["O", "2i", -0.0012, 0.7119, 0.9911], ["O", "2i", 0.0031, 0.2169, 0.5134], ["O", "2i", 0.0798, 0.7789, 0.7421], ["O", "2i", 0.1055, 0.181, 0.7633], ["O", "2i", 0.1063, 0.4746, 0.621], ["O", "2i", 0.1875, 0.9556, 0.9809], ["O", "2i", 0.2716, 0.4978, 0.8725], ["O", "2i", 0.3319, 0.9802, 0.5746], ["O", "2i", 0.3333, 0.2623, 0.419], ["O", "2i", 0.3498, 0.6535, 0.558], ["O", "2i", 0.3617, 0.6673, 0.0891], ["O", "2i", 0.366, 0.1827, 0.9562], ["O", "2i", 0.4478, 0.7592, 0.796], ["O", "2i", 0.4531, 0.2456, 0.702]], "relaxed_in": "r²SCAN+U (U = 2.5 eV on Fe)", "before_relaxation": {"source": "a calculated one from the Materials Project", "space_group": "P-1", "cell": {"a": 7.83, "b": 8.583, "c": 10.309, "alpha": 89.81, "beta": 89.6, "gamma": 73.36}, "sites": [["K", "2i", 0.164, 0.4604, 0.1762], ["K", "2i", 0.1758, 0.9386, 0.3253], ["Fe", "2i", 0.2341, 0.7355, 0.9046], ["Fe", "2i", 0.2352, 0.2297, 0.5991], ["As", "2i", 0.1245, 0.6647, 0.6029], ["As", "2i", 0.1524, 0.1511, 0.9204], ["As", "2i", 0.4415, 0.3203, 0.8549], ["As", "2i", 0.446, 0.797, 0.6303], ["O", "2i", 0.0021, 0.7106, 0.9896], ["O", "2i", 0.0088, 0.2169, 0.5115], ["O", "2i", 0.0803, 0.7782, 0.7424], ["O", "2i", 0.1018, 0.1921, 0.7611], ["O", "2i", 0.108, 0.4738, 0.6211], ["O", "2i", 0.1843, 0.9581, 0.9717], ["O", "2i", 0.2816, 0.4997, 0.8742], ["O", "2i", 0.3266, 0.982, 0.5735], ["O", "2i", 0.3375, 0.262, 0.422], ["O", "2i", 0.3465, 0.656, 0.5513], ["O", "2i", 0.3542, 0.6811, 0.0909], ["O", "2i", 0.363, 0.1851, 0.9574], ["O", "2i", 0.4461, 0.7571, 0.7931], ["O", "2i", 0.4536, 0.2414, 0.7013]]}}, "values": {"formation_energy_eV_per_atom": -1.678, "energy_above_hull_meV_per_atom": 0, "band_gap_eV": 3.02, "gap_is_direct": false, "least_direct_gap_eV": 3.04, "density_g_per_cm3": 3.77, "volume_Å3_per_atom": 14.27, "magnetic_order": "ferrimagnetic", "kind_of_order_is_decided_in_this_method": true, "net_moment_μB_per_formula_unit": 0.0, "dimensions_of_bonding": 3, "is_polar": false, "nearest_neighbours_Å": {"As–O": 1.66, "Fe–O": 1.95, "K–O": 2.72}, "neighbours": {"K1": "11 O at 2.73 to 3.31 Å", "K2": "10 O at 2.72 to 3.49 Å [1 more O at 3.93 Å]", "Fe1 and Fe2": "6 O at 1.95 to 2.09 Å [FeO₆ octahedron, angles 82 to 102°]", "As1, As2, As3 and As4": "4 O at 1.66 to 1.77 Å [AsO₄ tetrahedron, angles 102 to 119°]", "O1 and O2": "1 As at 1.67 Å, 1 Fe at 2.00 to 2.05 Å (As–O–Fe 128 to 131°) and 2 K at 2.72 to 3.03 Å", "O3, O4 and O11": "1 As at 1.66 to 1.68 Å, 1 Fe at 2.02 to 2.09 Å (As–O–Fe 125 to 137°) and 2 K (1 at 2.72 to 2.83 and 1 at 3.18 to 3.35 Å)", "O5, O8, O13 and O14": "1 As at 1.66 to 1.68 Å, 1 Fe at 2.02 to 2.04 Å (As–O–Fe 123 to 149°) and 1 K at 2.81 to 3.08 Å", "O6": "1 As at 1.66 Å, 1 Fe at 1.95 Å (As–O–Fe 137°) and 1 K at 3.49 Å", "O7 and O9": "1 As at 1.66 to 1.68 Å, 1 Fe at 1.96 to 2.03 Å (As–O–Fe 128 to 141°) and 2 K at 3.07 to 3.38 Å", "O10 and O12": "2 As at 1.76 to 1.77 Å (117 to 119° apart) and 1 K at 3.31 to 3.35 Å"}, "shortest_distances_of_other_pairs_Å": {"K–As": 3.47, "K–Fe": 3.69}, "lowest_mixture_of_other_formulas": [{"formula": "FeAsO4", "space_group": "Pbcn", "share_of_atoms": 0.545, "formation_energy_eV_per_atom": -1.542, "structure_is_from": "our own calculations"}, {"formula": "KAsO3", "space_group": "Pbcn", "share_of_atoms": 0.455, "formation_energy_eV_per_atom": -1.759, "structure_is_from": "the Materials Project"}], "energy_above_that_mixture_meV_per_atom": -37}, "measured": ["Measured: density 3.799 g/cm³ (single crystal, calculated from X-ray cell, X-ray diffraction)."], "notes_on_the_results": {"notes": ["Through its 6 O, each Fe shares corners with 6 As. Through its 4 O, each As shares corners with 3 Fe and 1 As (As–O–As 117 to 119°). That count leaves out K.", "The FeAsO₄ in the mixture lies 3 meV per atom below a measured form, which is in space group P2_1/c (COD 1544550).", "The relaxed crystal is itself among the listed phases, one from the Materials Project, and the Materials Project or the COD lists a sample in its space group.", "Its opposed Fe moments are equal, as in an antiferromagnet, and it counts as ferrimagnetic only because no symmetry relates their sites.", "Occupations of the d shells' natural orbitals, out of 1 for each spin, with U = 2.5 eV on Fe: Fe1, majority 1.00, 0.99 × 4 and minority 0.24, 0.23, 0.09 × 2, 0.07; Fe2, majority 1.00, 0.99 × 4 and minority 0.24, 0.21, 0.09 × 2, 0.07.", "The band gap is indirect, from the zone-boundary point k = (0, 0.5, 0.5) to the zone-boundary point k = (0.5, 0, 0.5). Both edges of the gap belong to the spin of the positive moments. The least direct gap within one spin lies at the zone-boundary point k = (0, 0.5, 0.5). Here k is in the reciprocal axes of the conventional cell."]}, "run_times": {"relaxation_and_ground_state": ["The learned potential PET-OMat, first guess at the structure, which DFT may not use (44 atoms): 19 s on 4 vCPUs (AMD EPYC).", "r²SCAN+U single point, 45 runs: from 11 s (44 atoms, 18 k-points, light settings) to 95 s (88 atoms, 32 k-points, spin-polarised) on 16 vCPUs (AMD EPYC), summing to 20 min.", "r²SCAN+U relaxation (44 atoms, 18 k-points, spin-polarised, 6 steps): 48 s on 16 vCPUs (AMD EPYC).", "r²SCAN+U single point with band energies, 2 runs (44 atoms, 64 k-points, spin-polarised): 80 s (bands at 60 k-points) and 96 s (bands at 96 k-points) on 16 vCPUs (AMD EPYC).", "Together these used 6.4 vCPU-hours."]}}